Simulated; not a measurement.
{"formula": "K3ZnIn3Br8", "space_group": "R-3m", "property": "Bader charges", "method": {"name": "r²SCAN+rVV10, with Bader's analysis of the density", "program": "our DFT code", "known_error": "In our tests on over 100 crystals, our DFT code's and VASP's mean charges of an element differed by 0.01 e in the median, and by about 0.3 e at most, in perchlorates, where our DFT code's match a calculation with all the electrons."}, "notes": ["Sites are numbered by element in the order of the structure's list, and are given only where an element's atoms differ by 0.05 e or more.", "A Bader charge is not an oxidation state: in a salt it's usually smaller, and in an alloy it also counts how the atoms share the space.", "Our own script averages the atoms' charges, and gives any maximum of the density on a bond between two like atoms of a non-metal or metalloid to those atoms.", "The remaining notes are on the crystal's structure and ground state.", "The gap of a halide in r²SCAN+rVV10 is typically 25 to 35% too narrow, by our tests."], "values": {"mean_charges_e": {"K": 0.84, "Zn": 1.11, "In": 0.72, "Br": -0.72}, "charges_of_unlike_sites_e": {"Br1": -0.77, "Br2": -0.71}, "mean_basin_volumes_Å3": {"K": 21.8, "Zn": 12.0, "In": 32.5, "Br": 39.8}}, "structure": {"cell": {"a": 9.089, "c": 22.7}, "sites": [["K", "9d", 0.5, 0, 0.5], ["Zn", "3b", 0, 0, 0.5], ["In", "9e", 0.5, 0, 0], ["Br", "6c", 0, 0, 0.2477], ["Br", "18h", 0.1378, 0.8622, 0.568]], "relaxed_in": "r²SCAN+rVV10", "starting_structure": "a calculated one from the Alexandria database"}, "ground_state": {"method": "r²SCAN+rVV10", "program": "our DFT code", "energy_above_hull_meV_per_atom": 90, "magnetic_order": "none"}, "notes_on_the_results": {"notes": ["The basins leave out 9% of the cell, where the density is under 0.001 electrons per bohr³."]}, "run_times": {"this_property": ["Our DFT code, r²SCAN+rVV10 single point with Bader charges (15 atoms, 4×4×4 k-mesh): 57 s on 4 vCPUs (Intel Xeon)."]}}